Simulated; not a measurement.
{"formula": "K3Tm(PO4)2", "space_group": "P2_1/m", "property": "phonon spectrum", "method": {"name": "harmonic phonons by finite displacements in r²SCAN", "program": "Our DFT code for the forces and phonopy 4.13 for the interpolation, with our own scripts for the force constants and sums", "known_error": "In our tests of r²SCAN on insulators without moments, the highest optical frequency at Γ, without any longitudinal shift, was typically 1.3% from the measured one (91 crystals) and the entropy at 298 K 1.2% (62), with nine in ten within about 6 and 4%, but one soft polar mode was 30% too low."}, "notes": ["The force constants are from frozen waves at 8 distinct wavevectors, on a superlattice that is at least 11 Å across.", "The LO–TO splitting is from Born charges and ε∞ found by perturbation theory in our DFT code with r²SCAN.", "The optical frequencies at Γ are without the shift of the longitudinal modes.", "The sums over the modes are given whether or not the crystal survives to each temperature, and leave out anharmonicity and thermal expansion.", "The sums also lack the part of the 4f electrons that are held in the core.", "An instability between the calculated wavevectors could be missed, as could a weak one to a uniform strain.", "The Debye temperature is that of a Debye spectrum with the same mean frequency, and can lie far from the usual one, which rests on the sound waves.", "The dispersion's lines are in the reciprocal axes of the conventional cell, and run from Γ up to the wave that doubles the primitive cell. A point with * is interpolated, which is least sure for the lowest branches, and can make a real mode imaginary. At ζ = 0 the longitudinal modes have their shift for that direction.", "Wavevectors q are in the reciprocal axes of the conventional cell.", "Our tests of these vibrations against measurement had no crystal with a partly filled 4f shell in the core.", "The remaining notes are on the crystal's structure and ground state.", "Tm is calculated as trivalent, with its 4f electrons held in the core, so their moment and levels are left out. Its PAW file is pslibrary's, regenerated with an added f projector that was set by agreement with VASP.", "Tm's empty 4f level may really lie below the conduction band, and narrow the gap.", "The gap in r²SCAN is usually too narrow, unless a real 4f level lies inside it."], "values": {"has_imaginary_modes": false, "highest_frequency_cm-1": 1136, "optical_frequencies_at_gamma_cm-1": [77, 80, 90, 95, 98, 98, 104, 104, 110, 114, 115, 120, 125, 128, 129, 131, 141, 143, 153, 155, 158, 158, 165, 175, 179, 182, 183, 190, 190, 196, 198, 200, 202, 203, 205, 219, 220, 226, 232, 235, 243, 251, 258, 263, 269, 390, 399, 409, 415, 416, 427, 454, 467, 534, 541, 554, 560, 568, 569, 578, 580, 585, 588, 602, 611, 934, 938, 967, 973, 984, 985, 992, 993, 998, 1012, 1035, 1061, 1070, 1071, 1101, 1115], "highest_longitudinal_frequency_at_gamma_cm-1": 1136, "frequencies_at_zone_boundary_cm-1": {"q = (1/2, 0, 0)": [39, 50, 75, 82, 83, 85, 88, 92, 94, 101, 107, 117, 118, 122, 126, 127, 134, 135, 139, 146, 148, 149, 157, 158, 162, 166, 169, 176, 179, 180, 181, 193, 196, 199, 200, 206, 208, 210, 219, 225, 226, 243, 245, 245, 259, 260, 262, 272, 392, 402, 406, 414, 422, 424, 449, 471, 535, 547, 550, 559, 566, 570, 575, 582, 583, 593, 608, 614, 934, 937, 969, 974, 984, 985, 992, 993, 998, 1013, 1039, 1076, 1079, 1081, 1119, 1131], "q = (0, 0, 1/2)": [44, 49, 52, 59, 86, 91, 93, 99, 101, 107, 110, 115, 117, 121, 122, 127, 128, 129, 131, 141, 144, 155, 159, 159, 160, 164, 166, 174, 179, 181, 185, 186, 194, 200, 202, 205, 206, 209, 216, 221, 225, 234, 234, 261, 261, 265, 285, 286, 390, 399, 410, 416, 419, 425, 454, 467, 534, 540, 555, 560, 569, 574, 579, 580, 585, 591, 610, 612, 933, 939, 968, 974, 984, 985, 992, 993, 1001, 1032, 1058, 1062, 1078, 1099, 1115, 1115], "q = (1/2, 0, 1/2)": [59, 61, 70, 78, 78, 80, 89, 96, 97, 104, 111, 119, 122, 126, 131, 133, 134, 138, 140, 144, 145, 151, 151, 161, 164, 166, 169, 174, 178, 179, 188, 190, 197, 200, 201, 204, 204, 207, 212, 216, 229, 234, 241, 257, 258, 260, 261, 278, 393, 401, 408, 417, 422, 424, 448, 471, 535, 545, 550, 559, 565, 566, 579, 582, 583, 599, 606, 612, 933, 938, 969, 974, 984, 985, 992, 993, 996, 1036, 1044, 1064, 1082, 1084, 1113, 1130], "q = (0, 1/2, 0)": [68, 68, 78, 78, 92, 92, 106, 106, 112, 112, 115, 115, 119, 119, 131, 131, 136, 136, 145, 145, 159, 159, 160, 160, 166, 166, 176, 176, 180, 180, 192, 192, 193, 193, 207, 207, 211, 211, 217, 217, 230, 230, 241, 241, 252, 252, 281, 281, 399, 399, 418, 418, 420, 420, 458, 458, 546, 546, 552, 552, 567, 567, 580, 580, 593, 593, 606, 606, 933, 933, 969, 969, 992, 992, 1001, 1001, 1025, 1025, 1061, 1061, 1076, 1076, 1110, 1110], "q = (0, 1/2, 1/2)": [72, 72, 77, 77, 96, 96, 100, 100, 107, 107, 112, 112, 121, 121, 127, 127, 133, 133, 139, 139, 155, 155, 160, 160, 164, 164, 180, 180, 183, 183, 190, 190, 195, 195, 203, 203, 216, 216, 221, 221, 225, 225, 246, 246, 256, 256, 282, 282, 400, 400, 416, 416, 423, 423, 457, 457, 546, 546, 550, 550, 566, 566, 582, 582, 595, 595, 605, 605, 933, 933, 968, 968, 990, 990, 1000, 1000, 1025, 1025, 1057, 1057, 1078, 1078, 1113, 1113], "q = (1/2, 1/2, 1/2)": [75, 75, 89, 89, 95, 95, 102, 102, 116, 116, 117, 117, 128, 128, 132, 132, 136, 136, 146, 146, 152, 152, 160, 160, 168, 168, 169, 169, 182, 182, 186, 186, 192, 192, 204, 204, 213, 213, 218, 218, 226, 226, 245, 245, 251, 251, 284, 284, 406, 406, 414, 414, 425, 425, 456, 456, 543, 543, 550, 550, 562, 562, 584, 584, 594, 594, 602, 602, 933, 933, 967, 967, 991, 991, 997, 997, 1035, 1035, 1055, 1055, 1077, 1077, 1110, 1110], "q = (1/2, 1/2, 0)": [79, 79, 83, 83, 97, 97, 108, 108, 113, 113, 121, 121, 131, 131, 134, 134, 142, 142, 146, 146, 153, 153, 161, 161, 169, 169, 175, 175, 180, 180, 184, 184, 190, 190, 200, 200, 216, 216, 219, 219, 228, 228, 235, 235, 251, 251, 282, 282, 405, 405, 415, 415, 424, 424, 456, 456, 544, 544, 550, 550, 563, 563, 582, 582, 593, 593, 605, 605, 933, 933, 968, 968, 992, 992, 998, 998, 1033, 1033, 1056, 1056, 1084, 1084, 1103, 1103]}, "dispersion_cm-1": {"(ζ, 0, 0)": {"ζ = 0": [0, 0, 0, 77, 80, 90, 95, 99, 100, 104, 104, 110, 114, 115, 120, 125, 128, 129, 132, 141, 143, 153, 158, 158, 165, 166, 175, 179, 182, 190, 190, 190, 198, 200, 202, 202, 204, 205, 220, 226, 232, 235, 243, 248, 258, 263, 269, 276, 390, 399, 409, 415, 415, 427, 454, 467, 534, 547, 554, 560, 569, 569, 578, 580, 585, 591, 611, 614, 934, 938, 968, 973, 984, 985, 992, 993, 998, 1014, 1035, 1068, 1070, 1101, 1110, 1136], "ζ = 1/4*": [26, 32, 50, 80, 81, 89, 92, 95, 101, 102, 104, 113, 117, 118, 120, 128, 128, 133, 135, 142, 150, 152, 154, 160, 161, 169, 172, 174, 181, 184, 188, 192, 197, 198, 200, 206, 206, 207, 220, 227, 228, 236, 243, 249, 259, 262, 267, 273, 391, 401, 407, 415, 419, 426, 451, 470, 534, 547, 552, 560, 567, 570, 576, 581, 584, 592, 610, 614, 934, 938, 969, 973, 984, 985, 992, 993, 998, 1014, 1036, 1072, 1074, 1092, 1115, 1134], "ζ = 1/2": [39, 50, 75, 82, 83, 85, 88, 92, 94, 101, 107, 117, 118, 122, 126, 127, 134, 135, 139, 146, 148, 149, 157, 158, 162, 166, 169, 176, 179, 180, 181, 193, 196, 199, 200, 206, 208, 210, 219, 225, 226, 243, 245, 245, 259, 260, 262, 272, 392, 402, 406, 414, 422, 424, 449, 471, 535, 547, 550, 559, 566, 570, 575, 582, 583, 593, 608, 614, 934, 937, 969, 974, 984, 985, 992, 993, 998, 1013, 1039, 1076, 1079, 1081, 1119, 1131]}, "(0, ζ, 0)": {"ζ = 0": [0, 0, 0, 77, 82, 90, 95, 98, 104, 104, 105, 110, 114, 120, 120, 128, 128, 129, 131, 141, 143, 153, 155, 158, 159, 165, 175, 179, 182, 183, 190, 193, 196, 200, 202, 203, 205, 219, 220, 226, 232, 235, 235, 247, 251, 263, 269, 299, 391, 402, 409, 415, 415, 427, 454, 467, 541, 541, 554, 560, 568, 569, 578, 585, 586, 588, 602, 611, 934, 938, 967, 973, 985, 989, 993, 998, 1012, 1035, 1061, 1070, 1071, 1096, 1101, 1115], "ζ = 1/4*": [39, 45, 73, 76, 91, 94, 99, 101, 106, 107, 110, 114, 120, 122, 125, 128, 132, 137, 140, 143, 152, 152, 155, 159, 159, 166, 172, 177, 179, 186, 189, 192, 193, 200, 206, 208, 210, 215, 219, 220, 222, 237, 239, 243, 247, 266, 273, 290, 396, 403, 409, 415, 420, 426, 454, 464, 541, 545, 552, 557, 567, 568, 578, 583, 590, 591, 603, 609, 932, 936, 967, 971, 991, 995, 995, 997, 1017, 1032, 1060, 1066, 1071, 1087, 1108, 1111], "ζ = 1/2": [68, 68, 78, 78, 92, 92, 106, 106, 112, 112, 115, 115, 119, 119, 131, 131, 136, 136, 145, 145, 159, 159, 160, 160, 166, 166, 176, 176, 180, 180, 192, 192, 193, 193, 207, 207, 211, 211, 217, 217, 230, 230, 241, 241, 252, 252, 281, 281, 399, 399, 418, 418, 420, 420, 458, 458, 546, 546, 552, 552, 567, 567, 580, 580, 593, 593, 606, 606, 933, 933, 969, 969, 992, 992, 1001, 1001, 1025, 1025, 1061, 1061, 1076, 1076, 1110, 1110]}, "(0, 0, ζ)": {"ζ = 0": [0, 0, 0, 77, 80, 90, 95, 99, 99, 104, 104, 112, 114, 115, 120, 125, 128, 129, 133, 143, 145, 153, 158, 158, 165, 167, 175, 179, 182, 183, 190, 190, 197, 198, 200, 202, 205, 205, 220, 226, 229, 232, 243, 251, 258, 263, 269, 302, 390, 399, 410, 415, 415, 427, 454, 467, 534, 541, 554, 560, 569, 578, 578, 580, 585, 591, 610, 611, 935, 938, 968, 973, 984, 985, 992, 993, 998, 1035, 1055, 1070, 1071, 1101, 1114, 1115], "ζ = 1/4*": [26, 27, 54, 71, 71, 90, 94, 98, 100, 106, 106, 112, 117, 120, 124, 125, 127, 129, 132, 141, 144, 154, 158, 160, 163, 167, 173, 177, 178, 179, 188, 188, 195, 197, 202, 203, 206, 208, 218, 224, 226, 232, 239, 259, 261, 262, 273, 298, 390, 399, 410, 416, 417, 426, 454, 467, 534, 541, 555, 560, 569, 575, 579, 580, 585, 591, 610, 612, 934, 938, 968, 973, 984, 985, 992, 993, 1000, 1033, 1056, 1065, 1076, 1100, 1114, 1115], "ζ = 1/2": [44, 49, 52, 59, 86, 91, 93, 99, 101, 107, 110, 115, 117, 121, 122, 127, 128, 129, 131, 141, 144, 155, 159, 159, 160, 164, 166, 174, 179, 181, 185, 186, 194, 200, 202, 205, 206, 209, 216, 221, 225, 234, 234, 261, 261, 265, 285, 286, 390, 399, 410, 416, 419, 425, 454, 467, 534, 540, 555, 560, 569, 574, 579, 580, 585, 591, 610, 612, 933, 939, 968, 974, 984, 985, 992, 993, 1001, 1032, 1058, 1062, 1078, 1099, 1115, 1115]}}, "density_of_states": {"bin_width_cm-1": 100, "percent_of_modes": [9, 31, 17, 1, 9, 12, 2, 0, 0, 10, 7, 2]}, "mean_frequency_cm-1": 410, "mean_frequency_by_element_cm-1": {"K": 146, "Tm": 128, "P": 646, "O": 486}, "debye_temperature_of_the_mean_frequency_K": 787, "widest_gap_cm-1": 314, "branch_groups": [{"branches": 48, "range_cm-1": [0, 304], "kinetic_energy_percent": {"O": 42, "K": 37, "Tm": 12}}, {"branches": 6, "range_cm-1": [390, 427], "kinetic_energy_percent": {"O": 99}}, {"branches": 2, "range_cm-1": [448, 471], "kinetic_energy_percent": {"O": 97}}, {"branches": 12, "range_cm-1": [534, 617], "kinetic_energy_percent": {"O": 75, "P": 24}}, {"branches": 2, "range_cm-1": [931, 939], "kinetic_energy_percent": {"O": 98}}, {"branches": 2, "range_cm-1": [967, 974], "kinetic_energy_percent": {"O": 94}}, {"branches": 12, "range_cm-1": [984, 1136], "kinetic_energy_percent": {"O": 59, "P": 41}}], "zero_point_energy_meV_per_atom": 76.3, "vibrational_free_energy_meV_per_atom": {"50 K": 76, "100 K": 74, "200 K": 63, "298 K": 45, "600 K": -46, "1000 K": -219}, "vibrational_entropy_J_per_K_mol_atoms": {"50 K": 1.6, "100 K": 6.2, "200 K": 14.7, "298 K": 21.2, "600 K": 35.4, "1000 K": 47.2}, "isochoric_heat_capacity_J_per_K_mol_atoms": {"50 K": 3.9, "100 K": 9.4, "200 K": 14.9, "298 K": 18.0, "600 K": 22.2, "1000 K": 23.8}, "isochoric_specific_heat_at_298_K_J_per_g_K": 0.528, "mean_on_site_force_constant_N_per_m": {"K": 54, "Tm": 221, "P": 1016, "O": 320}, "rms_displacement_along_one_axis_at_298_K_Å": {"K": 0.111, "Tm": 0.076, "P": 0.072, "O": 0.102}, "rms_displacement_along_one_axis_at_0_K_Å": {"K": 0.057, "Tm": 0.032, "P": 0.04, "O": 0.061}, "rms_displacement_by_axis_at_298_K_Å": {"K": {"a": 0.109, "b": 0.12, "c": 0.104}, "Tm": {"a": 0.08, "b": 0.072, "c": 0.075}, "P": {"a": 0.077, "b": 0.071, "c": 0.069}, "O": {"a": 0.107, "b": 0.103, "c": 0.095}}}, "structure": {"cell": {"a": 7.355, "b": 5.594, "c": 9.275, "beta": 90.83}, "sites": [["K", "2e", 0.0033, 0.25, 0.1913], ["K", "2e", 0.2964, 0.25, 0.9199], ["K", "2e", 0.865, 0.25, 0.5869], ["Tm", "2e", 0.5073, 0.25, 0.2877], ["P", "2e", 0.3177, 0.25, 0.5725], ["P", "2e", 0.726, 0.25, 0.9083], ["O", "2e", 0.2152, 0.25, 0.4257], ["O", "2e", 0.52, 0.25, 0.535], ["O", "2e", 0.6674, 0.25, 0.0677], ["O", "2e", 0.9327, 0.25, 0.8964], ["O", "4f", 0.2685, 0.0252, 0.6613], ["O", "4f", 0.3522, 0.525, 0.168]], "relaxed_in": "r²SCAN", "starting_structure": "a calculated one from the Materials Project"}, "ground_state": {"method": "r²SCAN", "program": "our DFT code", "energy_above_hull_meV_per_atom": 0, "magnetic_order_without_4f_moments": "none"}, "notes_on_the_results": {"notes": ["The zone's boundary is listed only where a wave doubles the cell. The softest mode there has 47% of its kinetic energy on Tm, 27% on O, 13% on K and 13% on P, and moves the atoms mostly along b."]}, "run_times": {"this_property": ["Our DFT code, r²SCAN single point (28 atoms, 32 k-points): 29 s on 4 vCPUs (AMD EPYC).", "Our DFT code, r²SCAN single point, 214 runs: from 8 s (28 atoms, 32 k-points) to 35 s (56 atoms, 16 k-points) on 16 vCPUs (AMD EPYC), summing to 69 min.", "Our DFT code, r²SCAN DFPT permittivity and Born charges with their ground state (28 atoms, 24 k-points): 1.8 min on 16 vCPUs (AMD EPYC).", "phonopy, phonon spectrum and thermal properties from given force constants (28 atoms): 21 s on 4 vCPUs (Intel Xeon).", "phonopy, phonon density of states from given force constants (28 atoms): 7 s on 4 vCPUs (Intel Xeon).", "phonopy, phonon dispersion from given force constants (28 atoms): 2 s on 4 vCPUs (Intel Xeon).", "Together these used 19 vCPU-hours."]}}